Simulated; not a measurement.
{"step": "CH3C(O)CHCCCH* → CH2C(O)CHCCCH* + H*", "face": "Rh(100)", "about": "Part of a network of reactions for the thermal atomic layer deposition of Rh on itself. The slab was cut from the crystal at rev-vdW-DF2's lattice (a = 3.811 Å), and is 7.6 Å thick, with its lowest 60% of atoms held. In rev-vdW-DF2 its surface energy is 14% above that of the lowest face that was tried, (111). In rev-vdW-DF2's tests of this slab with Cl, CO and an adatom, a finer k-mesh than the energies' moved an energy of adsorption by up to 0.01 eV (0.6%), a wider cell (where the site was the same) by 0.007 eV (0.4%), and more held layers by 0.02 eV (1.1%), where the percentages are of those energies' mean size.", "method": "Plane-wave PAW DFT in our DFT code. rev-vdW-DF2 made the structures and vibrations, from starts that learned potentials proposed, and r²SCAN+rVV10, optB88-vdW and RPBE are single points on those structures. optB88-vdW is close kin to rev-vdW-DF2, so their agreement shows little, and RPBE has no dispersion, so it binds large fragments too weakly. A star marks what is adsorbed. Each fragment is alone in its cell on a clean face, where a film that grows is crowded and rough. Energies are electronic, with no zero-point energy unless they say so. The slab is Rh80, with its lowest 48 atoms held, in a cell of 1.16 nm² by 25 Å, with a dipole correction. Its k-mesh is 2×2 shifted for structures and 3×3 for energies, which are extrapolated from a Gaussian smearing of 0.2 eV. Each energy had a search for lower electronic states. rev-vdW-DF2's also tested for a magnet, and the other methods have spin only where it found one. Wavenumbers are with the slab held still, so by the reduced mass the stretch of a bond to one of its atoms is too low, by up to about half where that atom is much the lighter. Reactants and products are each at their lowest found, and apart, from runs that aren't among those timed here. Atoms count as bonded within 1.22 times the sum of their covalent radii plus 0.1 Å, and hollows of different stacking aren't told apart.", "search": "The learned potential PET-MAD began 18 scans and 40 guesses with the bonds half made, and refined the lowest, which it also tried at 24 other places. Another learned potential climbed from 32 copies of the lowest tops. DFT tried 3 of the lowest paths, and a lower one may exist. Moves between sites and conformers are taken to be faster than the step. One calculator jumped between all these structures, which is the likely cause of any warning on its trajectory's energy.", "known_errors": ["Against 15 barriers of small molecules on Ru, Rh, Ir and NiAl, derived from measurements (three are those of functionals that match molecular beams, one of them RPBE), the mean absolute error was 0.41 eV (46% of the mean size) in rev-vdW-DF2, 0.50 (55%) in r²SCAN+rVV10, 0.35 (39%) in optB88-vdW and 0.16 (18%) in RPBE. On average rev-vdW-DF2 put the 7 from the gas 0.56 eV (77%) too low, the 5 splittings on the surface 0.29 eV (31%) too low and the 3 recombinations 0.28 eV (22%) too high. In rev-vdW-DF2, 29 differences between them of over 0.2 eV (0.87 on average) were 58% off, and 86% had the right sign. So rev-vdW-DF2 missed our pass mark (0.2 eV and 25%, with differences under 50% off and 85% right in sign). RPBE met it. Trends between faces are barely tested. No measured case had a halogen, a precursor or a large ligand, or was on Mo or a silicide.", "A random 162 steps were searched again on PET-MAD alone, about three times as hard and from another seed. In rev-vdW-DF2 its top was over 0.1 eV lower (about 14% of a typical barrier) in 24, and that much higher in 11. Only 10 of the lower ones were converged saddles that lead to the products, and those were at most 0.5 eV lower.", "As a test of the program alone, VASP made r²SCAN+rVV10 single points on the same structures for 1099 steps of smaller fragments without spin. Its barriers differed from our DFT code's by a mean 0.004 eV (0.6% of their mean size), and by at most 0.03."], "outcome": "The top is a saddle that was converged on DFT's forces, with a negative curvature along its mode. DFT relaxations from its two sides gave the structures before and after it. Those could stop at 0.05 eV/Å, so either may be a shelf and no true minimum.", "top_above_the_reactants_eV": {"rev-vdW-DF2": 0.41, "r²SCAN+rVV10": 0.35, "optB88-vdW": 0.5, "RPBE": 0.56, "range": "0.21 eV, 46% of their mean size (0.15 eV without RPBE)"}, "reaction_energy_eV": {"rev-vdW-DF2": -0.18, "r²SCAN+rVV10": -0.29, "optB88-vdW": -0.12, "RPBE": 0.0, "range": "0.29 eV, 197% of their mean size (0.17 eV without RPBE)", "signs": "too near zero to tell"}, "rates": {"about": "By transition-state theory, at kT/h over the highest in free energy of the top and the two sides, with no tunnelling, diffusion or count of equivalent paths. Where two fragments meet, a constant is per site, and is to be multiplied by both coverages. The adsorbate's atoms vibrate harmonically on a rigid slab, with imaginary modes and those under 50 cm⁻¹ raised to that, which understates the entropy of what is loosely bound.", "°C": [200, 300, 400], "forward": {"rev-vdW-DF2_zero_point_change_to_the_top_eV": -0.14, "rev-vdW-DF2_prefactor_over_the_top_at_300_°C_per_s": "2.0e+12", "log10_rate_constant_per_s": {"rev-vdW-DF2": [9.4, 10.0, 10.3], "r²SCAN+rVV10": [10.0, 10.4, 10.7], "optB88-vdW": [8.4, 9.1, 9.6], "RPBE": [7.8, 8.6, 9.2], "range": [2.2, 1.8, 1.5], "range_without_RPBE": [1.6, 1.3, 1.1]}}, "backward": {"rev-vdW-DF2_zero_point_change_to_the_top_eV": -0.01, "rev-vdW-DF2_prefactor_over_the_top_at_300_°C_per_s": "5.8e+12", "log10_rate_constant_per_s": {"rev-vdW-DF2": [6.6, 7.7, 8.5], "r²SCAN+rVV10": [6.0, 7.2, 8.1], "optB88-vdW": [6.3, 7.4, 8.2], "RPBE": [6.9, 7.9, 8.7], "range": [0.9, 0.7, 0.6], "range_without_RPBE": [0.6, 0.5, 0.4]}}}, "in_rev-vdW-DF2": {"apart": {"CH3C(O)CHCCCH*": "C to 2 Rh (×3); C to 1 Rh (×2); O to 1 Rh", "CH2C(O)CHCCCH*": "C to 2 Rh (×3); C to 1 Rh (×3); O to 1 Rh", "H*": "H to 2 Rh"}, "along_the_path": {"before": {"eV_against_the_top_on_the_structures_mesh": -0.31, "parting_C8–H10_Å": 1.1, "bonded": "C to 2 Rh (×3); C to 1 Rh (×2); O to 1 Rh"}, "top": {"eV_against_the_top_on_the_structures_mesh": 0.0, "parting_C8–H10_Å": 1.46, "bonded": "C to 2 Rh (×3); C to 1 Rh (×3); H to 1 Rh; O to 1 Rh"}, "after": {"eV_against_the_top_on_the_structures_mesh": -0.41, "parting_C8–H10_Å": 2.56, "bonded": "C to 2 Rh (×3); C to 1 Rh (×3); H to 4 Rh; O to 1 Rh"}}, "at_the_top": {"bonds_to_the_slab_Å": {"C1–Rh(s)": [2.09, 2.09], "C3–Rh(s)": [2.14, 2.15], "C4–Rh(s)": [2.02, 2.12], "C5–Rh(s)": [2.19], "C7–Rh(s)": [2.21], "C8–Rh(s)": [2.25], "H10–Rh(s)": [1.73], "O12–Rh(s)": [2.02]}, "own_bonds_Å": {"C1–C3": 1.35, "C3–C4": 1.39, "C4–C5": 1.43, "C5–C7": 1.48, "C7–C8": 1.46, "C7–O12": 1.33}, "bader_charge_e": -0.79, "bader_charges_e": {"C1": -0.15, "C3": -0.27, "C4": -0.13, "C5": -0.05, "C7": 0.62, "C8": -0.09, "O12": -1.01}, "work_function_eV": {"clean": 5.37, "with_it": 4.69}, "d_band_centre_of_the_bonded_atoms_when_clean_eV": -1.69, "largest_move_of_a_slab_atom_Å": 0.23, "wavenumbers_cm-1": "719i 118 135 225 284 307 329 343 367 377 386 404 437 465 551 565 620 680 778 847 863 891 918 1009 1070 1155 1221 1263 1353 1403 1513 1611 3004 3023 3088 3119", "structure_Å": "C1 0.00 0.00 1.68; H2 -0.02 -0.67 2.54; C3 -0.01 1.33 1.48; C4 -0.07 2.72 1.49; C5 0.79 3.71 2.07; H6 1.58 3.41 2.77; C7 0.39 5.13 2.06; C8 1.35 6.16 2.44; H9 0.90 7.01 2.96; H10 1.72 7.07 1.37; H11 2.30 5.84 2.87; O12 -0.89 5.46 2.00; Rh(s) -1.37 0.36 0.14; Rh(s) 1.37 0.36 0.14; Rh(s) -1.43 3.11 0.05; Rh(s) 1.44 3.13 0.07; Rh(s) 1.41 5.81 0.22; Rh(s) -1.40 5.81 0.07"}}, "run_times": ["a search for a fragment's poses with the learned potential PET-MAD (92 atoms): 866 s on 16 vCPUs (Intel Xeon).", "a search for a step's saddles with the learned potential PET-MAD (92 atoms): 565 s on 16 vCPUs (Intel Xeon).", "rev-vdW-DF2 search for a saddle and its ends in our DFT code, with the learned potential PET-MAD choosing the steps (92 atoms): 1,040 s on 16 vCPUs (AMD EPYC).", "rev-vdW-DF2 relaxation of a slab in our DFT code (80 atoms): 67 s on 16 vCPUs (Intel Xeon).", "rev-vdW-DF2 single point on a slab in our DFT code, with a search for lower electronic states, 3 runs (80 to 92 atoms): 36 to 509 s each on 16 vCPUs (AMD EPYC).", "r²SCAN+rVV10 single point on a slab in our DFT code, with a search for lower electronic states, 2 runs (80 to 92 atoms): 157 to 238 s each on 16 vCPUs (AMD EPYC).", "optB88-vdW single point on a slab in our DFT code, with a search for lower electronic states, 2 runs (80 to 92 atoms): 80 to 129 s each on 16 vCPUs (AMD EPYC, Intel Xeon).", "RPBE single point on a slab in our DFT code, with a search for lower electronic states, 2 runs (80 to 92 atoms): 53 to 153 s each on 16 vCPUs (AMD EPYC, Intel Xeon).", "searches for saddles and their ends with a learned potential, and not DFT (92 atoms): 21 s on one shared H100.", "rev-vdW-DF2 force constants of an adsorbate by finite differences in our DFT code, 2 runs (92 atoms): 664 to 1,554 s each on 16 vCPUs (AMD EPYC)."]}